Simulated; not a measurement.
{"formula": "HfAu2Zn", "space_group": "Fm-3m", "property": "orbital make-up of the electronic states", "method": {"name": "r²SCAN, with Löwdin's projections of the states", "program": "our DFT code", "known_error": "In our tests on 61 crystals, our DFT code and VASP agreed within 0.05 eV on a centre and 1 point on a share nine times in ten, but another choice of orbitals often changes a share by 10 to 60% of itself, and typically moves a centre by 0.1 eV, or by 0.3 for an early metal's d and 0.7 for a metal's p."}, "notes": ["Our DFT code projects the states on free atoms' orbitals, made orthogonal by Löwdin's method, and our own script averages over energy, so counts and shares are approximate.", "A shell's centre is the mean energy of the middle 80% of its filled states, over all its element's atoms, and its marks are the means around their 10% and 90% points. Its count includes its share of the bonds, so a formally empty shell has one too.", "In our tests against measurement (in arXiv:1505.05245 and arXiv:2007.11150), r²SCAN put the d states of Zn and Cd 1.6 to 3.2 eV too high.", "Energies are from the Fermi level, and states are counted down to −12 eV, or −17 for Hf 5d and Zn 3d. A shell may have gaps between its marks, so its centre is a mean and needn't be a level. Weight in a distant band can pull a mark far out, and the centre too.", "Densities of states are of both spins, and are converged to about 5%, except beside narrow peaks and in dips. Those at the Fermi level are averaged over about 0.1 eV, so beside a steep edge they take in its tail.", "The rest of the states lies in shells that aren't named, such as most elements' outer s, or in no orbital, as between the atoms. Most metals' empty p shells aren't projected on, so their neighbours' counts and shares take in part of that weight.", "These states are calculated without spin–orbit coupling, which would split Au 5d and Hf 5d."], "values": {"filled_shells": {"Hf 5d": {"electrons_per_atom": 3.4, "centre_eV": -3.02, "lower_mark_eV": -6.8, "upper_mark_eV": -0.3}, "Au 5d": {"electrons_per_atom": 9.6, "centre_eV": -5.34, "lower_mark_eV": -6.7, "upper_mark_eV": -3.9}, "Zn 3d": {"electrons_per_atom": 10.0, "centre_eV": -7.63, "lower_mark_eV": -7.8, "upper_mark_eV": -6.6}}, "states_at_the_fermi_level_per_eV_per_atom": 0.38, "mean_states_per_eV_per_atom_in_ranges_from_the_fermi_level": {"−1.5 to 0 eV": 0.44, "−0.3 to 0 eV": 0.48, "0 to 0.3 eV": 0.32, "0 to 1.5 eV": 0.29}, "shares_at_the_fermi_level_percent": {"Hf 5d": 59, "Au 5d": 13, "the rest": 28}, "states_at_the_fermi_level_per_eV_per_atom_of_its_element": {"Hf 5d": 0.89, "Au 5d": 0.097, "Zn 3d": 0.007}}, "structure": {"cell": {"a": 6.538}, "sites": [["Hf", "4a", 0, 0, 0], ["Au", "8c", 0.25, 0.25, 0.25], ["Zn", "4b", 0.5, 0.5, 0.5]], "relaxed_in": "r²SCAN", "starting_structure": "a calculated one from the Materials Project"}, "ground_state": {"method": "r²SCAN", "program": "our DFT code", "energy_above_hull_meV_per_atom": 10, "magnetic_order": "none"}, "notes_on_the_results": {"notes": ["Within 1.5 eV of the Fermi level the density of states, per eV and atom and averaged over about 0.1 eV, is highest (0.50) at −0.20 eV. Within 1.5 eV of the Fermi level it is lowest (0.24) at +0.60 eV."]}, "run_times": {"this_property": ["Our DFT code, r²SCAN single point with density of states (4 atoms, 10×10×10 k-mesh, 17×17×17 k-mesh for the density of states): 13 s on 4 vCPUs (AMD EPYC)."]}}